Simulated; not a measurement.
{"material": "CuZn(110) on NbB(010) (CrB structure)", "family": "metal films on borides", "design": {"metal": "CuZn(110)", "substrate": "NbB(010)"}, "interface": "CuZn(110) on NbB(010) (CrB structure)", "metal_structure": "caesium chloride", "model": "A clean film on a clean face, at 0 K. It is strained to a common cell with at least six of its atoms to a layer, and never to a smaller one or a multiple of that, even where the two lattices match, so it usually meets the face at many different sites. The work of adhesion is the work to part them, or twice the metal's surface energy if that is less. The contact angle follows from it by the Young–Dupré equation.", "method": "r²SCAN+rVV10 with PAW at 450 eV, in the DFT code. The learned potential PET-MAD searched for the face's reconstruction and the film's placing, and DFT relaxed the lowest that it found, with the ceramic's lower half held and the film's outer layers rigid. There is no dipole correction. Each material's crystal and surface energy, and an insulator's band edges, were calculated once beforehand, and aren't among this design's timed runs.", "check_against_measurements": {"summary": "The work of adhesion was compared with published wetting, mostly read at second hand (Samsonov 1973, Passerone 2006 and 2007, and others). Nearly all is of liquid drops, whose works were divided by 0.78, the median ratio of the liquids' measured tensions to the calculated surface energies. On 18 pairs, changes were 1.21 J/m² off, against 1.36 for predicting none. All 18 were calculated to wet fully, though 13 were measured at over 90°, perhaps on oxidised faces. Each value is then twice the metal's surface energy, whatever the substrate. With one disputed pair, Cu on TiB₂, the method is no better than predicting no change. The height is unchecked. Those pairs are all on TiB₂, ZrB₂ and HfB₂, so the other borides are unchecked, as are films of Sb, Bi and compounds.", "properties": {"work of adhesion": {"bar": "missed, with an error in a change of 1.21 J/m² where at most 0.45 was allowed, and 55% of signs right where 80% were needed", "least_change_taken_as_resolved": "1.3 J/m²"}}}, "warnings": ["The film is perfectly ordered, and none of its elements is let gather at a face. Its contact angle is only formal."], "work_of_adhesion_J_per_m2": 3.23, "work_to_part_J_per_m2": 3.54, "work_to_part_before_sides_relax_J_per_m2": 4.04, "work_to_part_by_PET_MAD_J_per_m2": 3.04, "given_back_as_sides_relax_J_per_m2": {"film": 0.42, "ceramic": 0.09}, "contact_angle_degrees": 0, "metal_surface_energy_J_per_m2": 1.61, "ceramic_surface_energy_mean_of_both_faces_J_per_m2": 3.72, "first_layer_above_highest_ceramic_atom_angstrom": 2.16, "first_layer_to_nearest_ceramic_atom": {"Cu–Nb": {"least_angstrom": 2.59, "mean_angstrom": 2.65, "film_atoms": 8, "film_atoms_near_the_least": 8, "near_means_within_angstrom": 0.35}, "Cu–B": {"least_angstrom": 2.24, "mean_angstrom": 3.2, "film_atoms": 8, "film_atoms_near_the_least": 2, "near_means_within_angstrom": 0.35}, "Zn–Nb": {"least_angstrom": 2.66, "mean_angstrom": 2.74, "film_atoms": 8, "film_atoms_near_the_least": 8, "near_means_within_angstrom": 0.35}, "Zn–B": {"least_angstrom": 2.84, "mean_angstrom": 3.43, "film_atoms": 8, "film_atoms_near_the_least": 2, "near_means_within_angstrom": 0.35}}, "in_the_top_angstrom_of_a_cell_of_the_bare_face": "1 Nb and 1 B", "area_angstrom2": 93.7, "film_principal_strains": [-0.0003, -0.0187], "angle_as_laid_between_film_shortest_in_plane_bond_and_face_shortest_repeat_degrees": 19.1, "k_mesh": [3, 3, 1], "crystals": ["NbB is indexed in Cmcm, with a = 3.293 Å, b = 8.729 Å, c = 3.163 Å, as DFT relaxed it. It started from the Crystallography Open Database's entry 1511254, which PET-MAD relaxed first.", "CuZn is indexed in Pm-3m, with a = 2.906 Å, as DFT relaxed it. It started from the Crystallography Open Database's entry 9008814, which PET-MAD relaxed first."], "structure_relaxed_by_PET_MAD": {"cell_angstrom": [[-9.879, 0.0, 0.0], [3.293, -9.489, 0.0], [0.0, 0.0, 26.521]], "elements": ["Nb", "Nb", "Nb", "Nb", "Nb", "Nb", "Nb", "Nb", "Nb", "B", "B", "B", "B", "B", "B", "B", "B", "B", "B", "B", "B", "B", "B", "B", "B", "B", "B", "Nb", "Nb", "Nb", "Nb", "Nb", "Nb", "Nb", "Nb", "Nb", "Nb", "Nb", "Nb", "Nb", "Nb", "Nb", "Nb", "Nb", "Nb", "B", "B", "B", "B", "B", "B", "B", "B", "B", "B", "B", "B", "B", "B", "B", "B", "B", "B", "Nb", "Nb", "Nb", "Nb", "Nb", "Nb", "Nb", "Nb", "Nb", "Zn", "Zn", "Zn", "Zn", "Zn", "Zn", "Zn", "Zn", "Cu", "Cu", "Cu", "Cu", "Cu", "Cu", "Cu", "Cu", "Zn", "Zn", "Zn", "Zn", "Zn", "Zn", "Zn", "Zn", "Cu", "Cu", "Cu", "Cu", "Cu", "Cu", "Cu", "Cu", "Zn", "Zn", "Zn", "Zn", "Zn", "Zn", "Zn", "Zn", "Cu", "Cu", "Cu", "Cu", "Cu", "Cu", "Cu", "Cu", "Zn", "Zn", "Zn", "Zn", "Zn", "Zn", "Zn", "Zn", "Cu", "Cu", "Cu", "Cu", "Cu", "Cu", "Cu", "Cu"], "positions_angstrom": [[0.0, -3.955, 5.5], [-3.293, -3.955, 5.5], [-6.586, -3.955, 5.5], [0.0, -0.792, 5.5], [-3.293, -0.792, 5.5], [-6.586, -0.792, 5.5], [-6.586, -7.118, 5.5], [0.0, -7.118, 5.5], [-3.293, -7.118, 5.5], [-1.647, -5.536, 6.255], [-4.94, -5.536, 6.255], [1.646, -5.536, 6.255], [-1.647, -2.373, 6.255], [-4.94, -2.373, 6.255], [-8.233, -2.373, 6.255], [1.646, -8.698, 6.255], [-1.647, -8.698, 6.255], [-4.94, -8.698, 6.255], [-1.646, -3.954, 7.205], [-4.939, -3.954, 7.205], [-8.232, -3.954, 7.205], [-1.646, -0.791, 7.205], [-4.939, -0.791, 7.205], [-8.232, -0.791, 7.205], [1.647, -7.117, 7.205], [-1.646, -7.117, 7.205], [-4.939, -7.117, 7.205], [-0.0, -5.535, 7.985], [-3.293, -5.535, 7.985], [-6.586, -5.535, 7.985], [-0.0, -2.372, 7.985], [-3.293, -2.372, 7.985], [-6.586, -2.372, 7.985], [-6.586, -8.698, 7.985], [0.0, -8.698, 7.985], [-3.293, -8.698, 7.985], [-1.638, -3.966, 9.846], [-4.941, -3.959, 9.836], [-8.237, -3.958, 9.852], [-1.659, -0.786, 9.822], [-4.931, -0.794, 9.822], [-8.233, -0.782, 9.81], [1.642, -7.103, 9.835], [-1.642, -7.108, 9.843], [-4.934, -7.114, 9.826], [0.002, -5.535, 10.683], [-3.297, -5.541, 10.634], [-6.576, -5.536, 10.624], [0.006, -2.366, 10.598], [-3.307, -2.381, 10.608], [-6.584, -2.37, 10.593], [-6.588, -8.694, 10.59], [-0.002, -8.691, 10.608], [-3.291, -8.693, 10.597], [0.013, -3.957, 11.607], [-3.299, -3.961, 11.56], [-6.586, -3.952, 11.562], [-0.009, -0.774, 11.528], [-3.302, -0.799, 11.58], [-6.576, -0.781, 11.519], [-6.574, -7.126, 11.538], [0.0, -7.107, 11.585], [-3.298, -7.129, 11.558], [-1.694, -5.558, 12.471], [-4.945, -5.561, 12.434], [1.719, -5.575, 12.454], [-1.648, -2.357, 12.331], [-4.964, -2.359, 12.408], [-8.223, -2.268, 12.356], [1.641, -8.687, 12.36], [-1.644, -8.728, 12.37], [-4.94, -8.731, 12.388], [-3.57, -5.326, 14.808], [-8.553, -5.404, 15.082], [-5.109, -7.554, 14.787], [-2.104, -10.136, 14.735], [-9.983, -7.696, 14.426], [-6.987, -10.329, 14.371], [-7.145, -3.027, 14.716], [-11.902, -3.047, 14.895], [-4.551, -3.069, 14.87], [-9.789, -3.747, 13.831], [-6.114, -5.273, 14.874], [-2.642, -7.651, 14.629], [-11.015, -5.51, 15.057], [-7.52, -7.687, 14.699], [-4.555, -10.067, 14.743], [-9.664, -10.323, 14.03], [-5.225, -4.18, 16.941], [-10.133, -4.116, 16.86], [-6.971, -6.612, 16.9], [-3.65, -8.92, 16.806], [-11.966, -6.616, 16.941], [-8.609, -8.958, 16.665], [-5.288, -11.347, 16.787], [-10.186, -11.246, 16.78], [-12.635, -4.177, 16.947], [-7.644, -4.181, 16.982], [-4.513, -6.553, 16.946], [-11.054, -8.918, 16.855], [-9.501, -6.633, 16.946], [-6.155, -9.005, 16.707], [-2.814, -11.316, 16.85], [-7.721, -11.258, 16.929], [-3.653, -5.369, 18.966], [-8.593, -5.369, 18.966], [-5.3, -7.741, 18.966], [-2.007, -10.113, 18.966], [-10.24, -7.741, 18.966], [-6.946, -10.113, 18.966], [-6.946, -2.997, 18.966], [-11.886, -2.997, 18.966], [-4.477, -2.997, 18.966], [-9.416, -2.997, 18.966], [-6.123, -5.369, 18.966], [-2.83, -7.741, 18.966], [-11.063, -5.369, 18.966], [-7.77, -7.741, 18.966], [-4.477, -10.113, 18.966], [-9.416, -10.113, 18.966], [-5.3, -4.183, 21.021], [-10.24, -4.183, 21.021], [-6.946, -6.555, 21.021], [-3.653, -8.927, 21.021], [-11.886, -6.555, 21.021], [-8.593, -8.927, 21.021], [-5.3, -11.3, 21.021], [-10.24, -11.3, 21.021], [-12.709, -4.183, 21.021], [-7.77, -4.183, 21.021], [-4.477, -6.555, 21.021], [-11.063, -8.927, 21.021], [-9.416, -6.555, 21.021], [-6.123, -8.927, 21.021], [-2.83, -11.299, 21.021], [-7.77, -11.299, 21.021]]}, "structure_relaxed_by_DFT": {"cell_angstrom": [[-9.879, 0.0, 0.0], [3.293, -9.489, 0.0], [0.0, 0.0, 26.521]], "elements": ["Nb", "Nb", "Nb", "Nb", "Nb", "Nb", "Nb", "Nb", "Nb", "B", "B", "B", "B", "B", "B", "B", "B", "B", "B", "B", "B", "B", "B", "B", "B", "B", "B", "Nb", "Nb", "Nb", "Nb", "Nb", "Nb", "Nb", "Nb", "Nb", "Nb", "Nb", "Nb", "Nb", "Nb", "Nb", "Nb", "Nb", "Nb", "B", "B", "B", "B", "B", "B", "B", "B", "B", "B", "B", "B", "B", "B", "B", "B", "B", "B", "Nb", "Nb", "Nb", "Nb", "Nb", "Nb", "Nb", "Nb", "Nb", "Zn", "Zn", "Zn", "Zn", "Zn", "Zn", "Zn", "Zn", "Cu", "Cu", "Cu", "Cu", "Cu", "Cu", "Cu", "Cu", "Zn", "Zn", "Zn", "Zn", "Zn", "Zn", "Zn", "Zn", "Cu", "Cu", "Cu", "Cu", "Cu", "Cu", "Cu", "Cu", "Zn", "Zn", "Zn", "Zn", "Zn", "Zn", "Zn", "Zn", "Cu", "Cu", "Cu", "Cu", "Cu", "Cu", "Cu", "Cu", "Zn", "Zn", "Zn", "Zn", "Zn", "Zn", "Zn", "Zn", "Cu", "Cu", "Cu", "Cu", "Cu", "Cu", "Cu", "Cu"], "positions_angstrom": [[0.0, -3.955, 5.5], [-3.293, -3.955, 5.5], [-6.586, -3.955, 5.5], [0.0, -0.792, 5.5], [-3.293, -0.792, 5.5], [-6.586, -0.792, 5.5], [-6.586, -7.118, 5.5], [0.0, -7.118, 5.5], [-3.293, -7.118, 5.5], [-1.647, -5.536, 6.255], [-4.94, -5.536, 6.255], [1.646, -5.536, 6.255], [-1.647, -2.373, 6.255], [-4.94, -2.373, 6.255], [-8.233, -2.373, 6.255], [1.646, -8.698, 6.255], [-1.647, -8.698, 6.255], [-4.94, -8.698, 6.255], [-1.646, -3.954, 7.205], [-4.939, -3.954, 7.205], [-8.232, -3.954, 7.205], [-1.646, -0.791, 7.205], [-4.939, -0.791, 7.205], [-8.232, -0.791, 7.205], [1.647, -7.117, 7.205], [-1.646, -7.117, 7.205], [-4.939, -7.117, 7.205], [0.0, -5.535, 7.985], [-3.293, -5.535, 7.985], [-6.586, -5.535, 7.985], [0.0, -2.372, 7.985], [-3.293, -2.372, 7.985], [-6.586, -2.372, 7.985], [-6.586, -8.698, 7.985], [0.0, -8.698, 7.985], [-3.293, -8.698, 7.985], [-1.654, -3.973, 9.88], [-4.951, -3.967, 9.88], [-8.241, -3.962, 9.886], [-1.665, -0.802, 9.846], [-4.95, -0.802, 9.849], [-8.24, -0.781, 9.847], [1.638, -7.109, 9.866], [-1.655, -7.119, 9.88], [-4.946, -7.124, 9.859], [-0.009, -5.539, 10.696], [-3.311, -5.549, 10.661], [-6.578, -5.54, 10.653], [-0.001, -2.379, 10.607], [-3.325, -2.393, 10.633], [-6.595, -2.377, 10.618], [-6.604, -8.699, 10.607], [-0.01, -8.705, 10.604], [-3.302, -8.7, 10.638], [0.006, -3.963, 11.61], [-3.315, -3.976, 11.577], [-6.594, -3.959, 11.574], [-0.022, -0.787, 11.524], [-3.315, -0.812, 11.554], [-6.587, -0.784, 11.529], [-6.583, -7.125, 11.546], [-0.008, -7.12, 11.576], [-3.308, -7.136, 11.567], [-1.71, -5.556, 12.487], [-4.944, -5.613, 12.47], [1.7, -5.577, 12.46], [-1.653, -2.368, 12.329], [-4.99, -2.338, 12.432], [-8.243, -2.276, 12.355], [1.614, -8.712, 12.343], [-1.62, -8.751, 12.376], [-4.986, -8.713, 12.411], [-3.56, -5.322, 14.852], [-8.522, -5.408, 15.09], [-5.007, -7.597, 14.84], [-2.049, -10.101, 14.772], [-9.911, -7.685, 14.42], [-6.926, -10.318, 14.346], [-7.086, -3.089, 14.673], [-11.864, -3.033, 14.904], [-4.499, -3.039, 14.88], [-9.777, -3.755, 13.839], [-6.069, -5.317, 14.892], [-2.583, -7.607, 14.563], [-10.992, -5.514, 15.044], [-7.379, -7.61, 14.543], [-4.469, -10.107, 14.69], [-9.635, -10.334, 14.051], [-5.189, -4.176, 16.921], [-10.113, -4.095, 16.834], [-6.986, -6.636, 16.876], [-3.605, -8.918, 16.776], [-11.989, -6.594, 16.918], [-8.561, -8.933, 16.545], [-5.267, -11.341, 16.741], [-10.171, -11.211, 16.777], [-12.607, -4.137, 16.939], [-7.622, -4.173, 16.963], [-4.536, -6.557, 16.96], [-10.996, -8.866, 16.814], [-9.518, -6.624, 16.934], [-6.127, -9.022, 16.651], [-2.807, -11.328, 16.818], [-7.704, -11.226, 16.913], [-3.636, -5.359, 18.944], [-8.576, -5.359, 18.944], [-5.282, -7.732, 18.944], [-1.989, -10.104, 18.944], [-10.222, -7.732, 18.944], [-6.929, -10.104, 18.944], [-6.929, -2.987, 18.944], [-11.869, -2.987, 18.944], [-4.459, -2.987, 18.944], [-9.399, -2.987, 18.944], [-6.106, -5.359, 18.944], [-2.813, -7.732, 18.944], [-11.045, -5.359, 18.944], [-7.752, -7.732, 18.944], [-4.459, -10.104, 18.944], [-9.399, -10.104, 18.944], [-5.282, -4.173, 20.999], [-10.222, -4.173, 20.999], [-6.929, -6.546, 20.999], [-3.636, -8.918, 20.999], [-11.869, -6.546, 20.999], [-8.576, -8.918, 20.999], [-5.282, -11.29, 20.999], [-10.222, -11.29, 20.999], [-12.692, -4.173, 20.999], [-7.752, -4.173, 20.999], [-4.459, -6.545, 20.999], [-11.045, -8.918, 20.999], [-9.399, -6.545, 20.999], [-6.106, -8.918, 20.999], [-2.813, -11.29, 20.999], [-7.752, -11.29, 20.999]]}, "work_of_adhesion_is_capped": "The calculated work to part is larger than the metal's own work of cohesion, so the work of adhesion is the latter. The work to part is the interface's, and a margin of under about 0.1 J/m² doesn't settle which would break first.", "run_times": ["search of a film's placings with PET-MAD (136 atoms): 131 s on 16 vCPUs (AMD EPYC).", "r²SCAN+rVV10 relaxation of a slab, 5 runs (64 to 136 atoms): 81 to 1,016 s each on 16 vCPUs (Intel Xeon)."]}